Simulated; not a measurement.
{"formula": "CoCu3Al4", "space_group": "P4/mmm", "property": "surface energy and work function", "of": {"face": "(1 0 0)", "terminations": ["Al (out of 4 Al), with CoCu3 at 1.46 Å beneath it as cut", "3 Al (out of 4 Al), with CoCu3 at 1.46 Å beneath it as cut"]}, "method": {"name": "r²SCAN on a slab", "program": "dft", "known_error": "In our r²SCAN tests on four faces of Fe and Ni, work functions were 0.25 to 1.0 eV too low, and Fe's mean surface energy matched measurement; other magnets' are untested."}, "notes": ["The slab was started in the crystal's magnetic order, and no other was tried at the face.", "The surface stress is rough: in our test on one face of a metal, it went from 0.8 to 1.9 N/m with the mesh and the thickness.", "The moments are sizes, for each element's outermost atoms, however deep those lie. Each is within a sphere whose radius is about 0.4 of its atom's shortest bond, so a change in that bond at the face changes the value by that alone.", "The cut shares one plane's atoms unevenly between the two sides, and a face that ends in a whole plane can have very different values.", "The cut breaks 34.9 Cu–Al (2.54 to 2.57 Å), 11.6 Al–Al (2.91 Å), 11.6 Co–Al (2.46 Å) and 8.7 Cu–Cu (2.91 Å) bonds per nm², for the two new faces together.", "The slab's two sides differ, so its energy and stress are their means, and any pair of numbers is in the order of the terminations.", "The slab is bare and stoichiometric. A learned potential (PET-OMat) chose its cut and starting positions, from which r²SCAN relaxed it, with its middle held. A reconstruction may have been missed, and no other thickness was tried.", "The remaining notes are on the crystal's structure and ground state.", "r²SCAN puts the magnetic metals Cr, Fe and Co too low in energy beside many of their compounds, so one that has been made can seem unstable, most of all where that element is among its competing phases.", "r²SCAN can give a metal moments that are too large, or that the real one lacks, and can choose the wrong order."], "values": {"mean_surface_energy_J_per_m2": 1.9, "work_function_eV": [4.29, 4.22], "mean_tensile_surface_stress_averaged_over_directions_N_per_m": 2.8, "outer_atoms_move_out_from_slab_middle_A": [{"Al": -0.11}, {"Al": {"least": -0.1, "greatest": 0.06}}], "moment_within_spheres_of_topmost_atoms_μB": [{"Co": 1.66}, {"Co": 1.0}], "their_moment_within_spheres_in_the_crystal_μB": [{"Co": 0.88}, {"Co": 0.88}]}, "structure": {"cell": {"a": 2.915, "c": 11.791}, "sites": [["Co", "1a", 0, 0, 0], ["Cu", "1b", 0, 0, 0.5], ["Cu", "2g", 0, 0, 0.2444], ["Al", "2h", 0.5, 0.5, 0.1145], ["Al", "2h", 0.5, 0.5, 0.3708]], "relaxed_in": "r²SCAN", "starting_structure": "a calculated one from the Alexandria database", "slab": {"atoms": 64, "thickness_A": 11.7, "surface_cell": {"a": 2.91, "b": 23.58, "gamma": 90.0}}}, "ground_state": {"method": "r²SCAN", "program": "dft", "energy_above_hull_meV_per_atom": 21, "magnetic_order": "antiferromagnetic"}, "notes_on_the_results": {"notes": ["Another cut of this face gives 1.92 J/m², as the mean of its two sides."]}, "run_times": {"this_property": ["The learned potential PET-OMat, first guess at the structure, which DFT may not use (16 atoms): 12 s on 4 vCPUs (AMD EPYC).", "The learned potential PET-OMat, screening and relaxations of candidate slabs, 4 runs: from 10 s (at most 130 atoms) to 2.1 min (at most 96 atoms, 12 faces) on 16 vCPUs, summing to 4.2 min.", "r²SCAN relaxation in a fixed cell, 5 runs (spin-polarised, cell with vacuum): from 27 s (16 atoms, 169 k-points, 4 steps) to 11 min (64 atoms, 26 k-points, 6 steps) on 16 vCPUs, summing to 23 min.", "r²SCAN single point, 9 runs (spin-polarised): from 16 s (16 atoms, 1,083 k-points) to 5.0 min (96 atoms, 38 k-points, cell with vacuum) on 16 vCPUs, summing to 17 min.", "Together these used 12 vCPU-hours.", "These runs were for 5 cuts of its faces together."]}}